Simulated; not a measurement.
{"formula": "GaS", "space_group": "P6_3/mmc", "property": "point defect", "of": {"defect": "O on S's site"}, "method": {"name": "r²SCAN+rVV10 supercell at one k-point, searched from several starting structures in PBEsol, corrected for its size, and set against HSE06's band edges", "program": "VASP 6.6.1, with our DFT code for the band edges and the permittivity, and pydefect 0.10.1 for the correction", "known_error": "This sort of defect wasn't checked systematically, but donors' levels deeper than 0.1 eV were 0.4 eV from measured ones on average, and anion vacancies' 0.6 eV; formation energies were 0.5 eV off for Schottky and Frenkel pairs, nearly all in halides, and a like calculation of neutral oxygen vacancies was 0.8 eV off."}, "notes": ["Charges from +2 to −2 were calculated, in a supercell of 56 atoms whose images lie 9.5 Å apart. There, at one mean-value k-point, away from Γ, VASP relaxed 14 defect structures with PBEsol, and then, with r²SCAN+rVV10, the best at each charge that the defect held. A relaxation stops, often at its first step in the second functional, once it is predicted to gain under 4 meV more in the first or 8 meV in the second, and that gain is counted. One that runs out of steps may have up to 50 meV left. The size correction (after Kumagai and Oba) uses a static permittivity of 5.4 to 9.5 by axis.", "O₂ is taken as no richer than at 1000 K and 1 bar, and all else is at 0 K.", "The remaining notes are on the crystal's structure and ground state.", "The gap in r²SCAN+rVV10 is typically 20 to 30% too narrow, by our tests."], "caution": "Some of these results are doubtful; see the notes after them.", "values": {"host_band_gap_eV": 2.4, "stable_charges": [0], "transition_levels": [], "formation_energy_with_fermi_level_at_valence_band_top_eV": {"0": 0.7, "-1": 3.18, "-2": 5.7}, "formation_energy_with_fermi_level_in_mid_gap_eV": 0.7, "growth_for_these_energies": {"favours_the_defect": "most", "chemical_potentials_from_elements_at_0_K_eV": {"O": -3.59, "S": -1.55}, "in_equilibrium_with": ["solid GaO from our own calculations"]}}, "structure": {"cell": {"a": 3.581, "c": 15.507}, "sites": [["Ga", "4e", 0, 0, 0.1714], ["S", "4f", "1/3", "2/3", 0.1024]], "relaxed_in": "r²SCAN+rVV10", "starting_structure": "a calculated one from the Materials Project"}, "ground_state": {"method": "r²SCAN+rVV10", "program": "our DFT code", "energy_above_hull_meV_per_atom": 0, "magnetic_order": "none"}, "notes_on_the_results": {"notes": ["Aligned by the mean electrostatic potential, HSE06's valence-band top lies 0.28 eV below r²SCAN+rVV10's, and its conduction-band bottom 0.21 eV above r²SCAN+rVV10's, whose gap is 1.91 eV with the supercell's settings. Unless it is said below, a deep level stays put while those edges move, so its depth changes by that edge's shift.", "The defect is neutral at every Fermi level, with no level in the gap. No negative state was found to be stable in the gap (though the crossing (0/−1) lies only 0.08 eV inside the conduction band).", "At a charge of 0, it has 3 Ga at 1.96 Å, where S had 3 Ga at 2.33 Å, and lies 0.5 Å off the site.", "With the Fermi level at the valence-band top, the formation energy is 4.83 eV at a charge of +2. By these runs that charge is never stable, and in a larger cell the defect may not keep it.", "At a charge of −1 and −2, where it isn't stable, the last carriers may be the band's own, which only so small a cell holds near the defect. An electron that might trap itself beside it wasn't sought. Only the nearest neighbours are listed, so longer bonds may be left out."]}, "run_times": {"this_property": ["Our DFT code, r²SCAN single point, 2 runs (8 atoms): 4 s (98 k-points) and 6 s (363 k-points) on 4 vCPUs (Intel Xeon 6975P-C).", "Our DFT code, r²SCAN single point with band energies, 5 runs (8 atoms): from 4 s (98 k-points, bands at 17 k-points) to 8 s (98 k-points, bands at 15 k-points) on 4 vCPUs, summing to 27 s.", "Our DFT code, HSE06 single point with band energies, 2 runs (8 atoms, 98 k-points): 15 s (bands at 1 k-point) and 34 s (bands at 2 k-points) on 16 vCPUs.", "Our DFT code, r²SCAN DFPT Γ-point phonons, permittivity and Born charges with their ground state (8 atoms, 128 k-points, 128-point k-mesh for the density and further k-points of its own for the field's response): 15 s on 16 vCPUs (AMD EPYC).", "pydefect, finite-size charge corrections, 15 runs: 2 to 3 s each on 4 vCPUs, summing to 31 s.", "Its runs, timed or not, include those on the perfect crystal, and any on an element, but not those behind its hull of competing phases."]}}